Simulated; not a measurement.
{"formula": "TlBiS2", "space_group": "R-3m", "property": "an insulator's quasiparticle gap, as photoemission measures it", "method": {"name": "G₀W₀, starting from the crystal as relaxed in r²SCAN+rVV10", "program": "dft", "settings": {"start": "HSE06"}, "as_run": ["G₀W₀ from HSE06, by the DFT code, on the structure that r²SCAN+rVV10 relaxed in the DFT code, with the screening's full dependence on frequency and without spin–orbit coupling or phonons."], "by_quantity": ["band gap, least direct gap: G₀W₀ from HSE06"], "in_general": "One step of many-body perturbation theory corrects a starting functional's band edges for screened exchange and correlation. Excitons, phonons and spin–orbit coupling, which usually lower absorption edges, are left out. Started from r²SCAN it averaged 0.1 eV above 24 simple solids' measured gaps, and started from HSE06 0.3, scattering by 0.2. From r²SCAN, shallow filled d levels left gaps too narrow, by 1.4 eV in CuCl and 0.5 in ZnO, probably partly because our basis is incomplete. The DFT code calculates the quasiparticle levels. Our own scripts extrapolate them in plane waves and k-points, interpolate the corrections onto the crystal's denser bands, and for heavy atoms may estimate spin–orbit coupling from its effect in r²SCAN."}, "notes": ["G₀W₀ from HSE06, by the DFT code, on the structure that r²SCAN+rVV10 relaxed in the DFT code, with the screening's full dependence on frequency and without spin–orbit coupling or phonons."], "structure": {"cell": {"a": 4.095, "c": 22.098}, "sites": [["Tl", "3a", 0, 0, 0], ["Bi", "3b", 0, 0, 0.5], ["S", "6c", 0, 0, 0.2376]], "relaxed_in": "r²SCAN+rVV10", "starting_structure": "a measured one from the Crystallography Open Database"}, "values": {"band_gap_by_G₀W₀_from_HSE06_in_eV": 0.99, "least_direct_gap_by_G₀W₀_from_HSE06_in_eV": 0.99, "excess_of_the_least_direct_gap_over_the_band_gap_by_G₀W₀_from_HSE06_in_eV": 0}, "notes_on_the_results": {"notes": ["Band gap by G₀W₀: 0.99 eV, direct, at Γ.", "In HSE06, G₀W₀'s two edge states lie 0.83 eV apart. With bare exact exchange in place of HSE06's exchange and correlation they would lie 4.9 eV apart, so screening takes back 3.9 eV. The quasiparticles' weights Z are 0.78 at the top and 0.80 at the bottom.", "Convergence: 108 k-points, with the screening and the empty bands cut off at 100 eV, give an unconverged 0.85 eV. Extrapolating the mesh, from 49 and 108 points, changes that by −0.01 eV. Extrapolating the basis, by runs with harder PAW files and cutoffs of up to 400 eV on a coarser mesh, from r²SCAN, and by a remainder that is fitted to higher cutoffs in small cells, changes it by +0.16 eV. The numerical error is about ±0.06 eV, mostly from the basis.", "Spin–orbit coupling narrows r²SCAN's gap by 0.54 eV."], "on_the_method": {"caveats": ["The numerical error is about ±0.06 eV, mostly from the basis."], "uncertainty_of_the_calculation": {"band gap": "0.06 eV"}}}, "run_times": {"this_calculation": ["G₀W₀@HSE06 quasiparticle energies with their ground state, 2 runs (4 atoms, 263 bands, 100 eV screening cutoff): 13 s (49 k-points) and 25 s (108 k-points) on 4 vCPUs (AMD EPYC).", "G₀W₀@r²SCAN quasiparticle energies with their ground state, 4 runs (4 atoms, 4 k-points): from 3 s (263 bands, 100 eV screening cutoff) to 21 s (1,971 bands, 400 eV screening cutoff) on 4 vCPUs (AMD EPYC), summing to 37 s.", "r²SCAN+rVV10 single point with band energies (4 atoms, 256 k-points, bands at 21 k-points): 3 s on 4 vCPUs (AMD EPYC).", "r²SCAN single point, 2 runs (4 atoms): 3 s (100 k-points) and 3 s (392 k-points) on 4 vCPUs (AMD EPYC).", "r²SCAN single point with band energies, 3 runs (4 atoms): from 3 s (256 k-points, bands at 14 k-points) to 5 s (256 k-points, bands at 150 k-points) on 4 vCPUs (AMD EPYC), summing to 11 s.", "r²SCAN+SOC single point with band energies (4 atoms, 196 k-points, with a search for the band edges over many further k-points): 6 s on 16 vCPUs (Intel Xeon).", "r²SCAN+SOC single point with band energies (4 atoms, 196 k-points, bands at 7 k-points): 5 s on 4 vCPUs (AMD EPYC).", "Together these used 8.3 vCPU-minutes."]}}